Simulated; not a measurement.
{"formula": "CaZnF4", "space_group": "I4_1/a", "property": "Bader charges", "method": {"name": "r²SCAN, with Bader's analysis of the density", "program": "our DFT code", "known_error": "In our tests on over 100 crystals, our DFT code's and VASP's mean charges of an element differed by 0.01 e in the median, and by about 0.3 e at most, in perchlorates, where our DFT code's match a calculation with all the electrons."}, "notes": ["A Bader charge is not an oxidation state: in a salt it's usually smaller, and in an alloy it also counts how the atoms share the space.", "Our own script averages the atoms' charges, and gives any maximum of the density on a bond between two like atoms of a non-metal or metalloid to those atoms.", "The remaining notes are on the crystal's structure and ground state.", "The gap of a halide in r²SCAN is typically 25 to 35% too narrow, by our tests."], "caution": "The crystal's structure or ground state is in some doubt; see the notes after the results.", "values": {"mean_charges_e": {"Ca": 1.7, "Zn": 1.5, "F": -0.8}, "mean_basin_volumes_Å3": {"Ca": 11.1, "Zn": 9.6, "F": 13.8}}, "structure": {"origin_choice": 2, "cell": {"a": 5.256, "c": 10.988}, "sites": [["Ca", "4a", 0, 0.25, 0.125], ["Zn", "4b", 0, 0.25, 0.625], ["F", "16f", 0.1795, 0.0095, 0.2857]], "relaxed_in": "r²SCAN", "starting_structure": "a measured one from the Crystallography Open Database"}, "ground_state": {"method": "r²SCAN", "program": "our DFT code", "energy_above_hull_meV_per_atom": 13, "magnetic_order": "none"}, "notes_on_the_results": {"notes": ["The remaining notes are on the crystal's structure and ground state.", "Learned potentials relaxed some other structures of this formula and put them higher, and DFT didn't calculate them, so one may still be lower."]}, "run_times": {"this_property": ["Our DFT code, r²SCAN single point with Bader charges (12 atoms, 245 k-points): 8 s on 4 vCPUs (AMD EPYC)."]}}